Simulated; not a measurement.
{"formula": "CaSiO3", "space_group": "P-1", "property": "vacancy", "of": {"defect": "Si vacancy", "site": ["Si", "2i", 0.2704, 0.7737, 0.9844], "charge": 0}, "method": {"name": "r²SCAN supercell, relaxed in a fixed cell", "program": "dft", "known_error": "In 25 pure metals the vacancy's energy was 0.3 eV from the measured one on average and up to 1.1 eV off, and five vacancies other than O's in compounds with a gap were 0.2 to 1.1 eV too low; no alloy or metallic compound was checked, and of magnetic compounds only two oxides, whose O vacancies were 0.3 and 0.9 eV too high."}, "notes": ["Those differ slightly, which adds to the error of any difference between the runs, and can by itself fail a check.", "It is in a supercell of 90 atoms that repeats every 10.5 Å.", "In the compound the chemical potential of Si is at most its element's, and wherever it is lower, the vacancy costs less by as much.", "Only the neutral defect was calculated, though in a crystal with a gap a charged one may cost less.", "An element's sites are numbered in the order in which the structure lists them.", "The remaining notes are on the crystal's structure and ground state.", "A real form can lie above another if it is made at high pressure or temperature. DFT can also misrank two forms, as r²SCAN puts rutile above anatase, and hcp Co above bcc.", "The gap in r²SCAN is typically 20 to 30% too narrow, by our tests."], "caution": "Some of these results are doubtful; see the notes after them.", "values": {"formation_energy_with_its_atom_put_in_its_element_eV": 11.08, "the_same_with_no_atom_moved_eV": 15.64, "element_as": "Si (space group Fd-3m)", "change_of_net_moment_muB": 2.0}, "structure": {"cell": {"a": 6.654, "b": 6.696, "c": 9.274, "alpha": 69.76, "beta": 83.46, "gamma": 75.98}, "sites": [["Ca", "2i", 0.074, 0.4217, 0.3353], ["Ca", "2i", 0.2378, 0.2553, 0.0006], ["Ca", "2i", 0.4098, 0.768, 0.3525], ["Si", "2i", 0.0432, 0.0218, 0.6986], ["Si", "2i", 0.2704, 0.7737, 0.9844], ["Si", "2i", 0.3929, 0.6609, 0.7063], ["O", "2i", 0.0428, 0.7306, 0.4037], ["O", "2i", 0.1282, 0.6002, 0.0602], ["O", "2i", 0.1367, 0.0044, 0.8627], ["O", "2i", 0.1394, 0.1107, 0.2641], ["O", "2i", 0.2454, 0.9011, 0.6133], ["O", "2i", 0.2677, 0.471, 0.7432], ["O", "2i", 0.3858, 0.8434, 0.0947], ["O", "2i", 0.4124, 0.3836, 0.4058], ["O", "2i", 0.4537, 0.6899, 0.8648]], "relaxed_in": "r²SCAN", "starting_structure": "a measured one from the Crystallography Open Database"}, "ground_state": {"method": "r²SCAN", "program": "dft", "energy_above_hull_meV_per_atom": 14, "magnetic_order": "none"}, "notes_on_the_results": {"notes": ["Of the sites that DFT relaxed, the cheapest is Si2.", "Relaxing moves the nearest atoms: 4 O by between 0.93 Å inwards and 0.53 Å outwards. The distances that shorten by 0.4 Å or more, to under 3.6 Å, are 1 O–O from 2.74 to 1.22 Å, 1 Ca–Ca from 3.83 to 3.36 Å, 2 Ca–O from 3.76 to 2.43 Å, 2 Ca–Si from 4.16 to 3.18 Å, 1 Ca–O from 3.52 to 2.82 Å, 1 Ca–O from 3.66 to 2.83 Å and 13 more, which may include new bonds. One further Ca atom moves by 0.9 Å.", "The crystal's gap in r²SCAN is 5.55 eV, and the vacancy leaves 2.0 electrons in it, about 0.5 eV above the valence band, and 2.0 empty states in it, about 1.8 eV above the valence band. Further filled levels lie up to about 0.2 eV above the valence band.", "Many real oxides, nitrides and halides trap a hole on one or two anions beside a cation's vacancy, and a functional without exact exchange tends to spread it. So such a vacancy's empty levels may lie much deeper in the gap, and nothing here shows that it is a shallow acceptor.", "A learned potential (PET-OMat) gave DFT its first guess, and found no other low minimum by pushing the atoms around this vacancy. From the undistorted crystal, DFT reached the same energy. Six further starting structures for DFT, on one of the sites, had a new bond or two between the vacancy's anions. Those gave no clearly lower form. Also relaxed: Si2 from a starting structure with bonded anions, 1.14 eV higher (its largest move is O's 1.54 Å, its shortest new contact is O–O at 1.30 Å and its highest filled level lies about 1.4 eV above the valence band); Si2 from a starting structure with bonded anions, 2.46 eV higher (its largest move is O's 1.42 Å, its shortest new contact is O–O at 1.48 Å and its highest filled level lies about 2.3 eV above the valence band); Si2 from a starting structure with bonded anions, 3.06 eV higher (its largest move is O's 1.59 Å, its shortest new contact is O–O at 1.51 Å and its highest filled level lies about 1.3 eV above the valence band); Si2 from a starting structure with bonded anions, 3.28 eV higher. Further sites were relaxed only with that potential, which puts Si3 and Si1 higher, though it can misrank them.", "The remaining notes are on the crystal's structure and ground state.", "The crystal lies 14 meV per atom above another structure of this formula, a measured one (COD 9005777) in space group P-1 too but with its atoms arranged differently."]}, "run_times": {"this_property": ["The learned potential PET-OMat, relaxations of a supercell with a vacancy (89 atoms, 3 defect positions): 3.5 min on 16 vCPUs (AMD EPYC).", "r²SCAN relaxation in a fixed cell, 13 runs (8 k-points): from 68 s (90 atoms, 8 steps) to 2.9 min (89 atoms, spin-polarised, 8 steps) on 16 vCPUs, summing to 25 min.", "r²SCAN single point, 14 runs: from 9 s (30 atoms, 54 k-points) to 95 s (89 atoms, 8 k-points, spin-polarised) on 16 vCPUs (AMD EPYC), summing to 13 min.", "r²SCAN single point (30 atoms, 24 k-points): 17 s on 4 vCPUs (Intel Xeon).", "r²SCAN single point, 4 runs (89 atoms, 8 k-points, spin-polarised): 2.1 to 2.6 min each on 16 vCPUs (AMD EPYC), summing to 9.3 min.", "Together these used 14 vCPU-hours.", "Its runs, timed or not, include those on the perfect crystal, but not any shared ones behind its element's energy."]}}